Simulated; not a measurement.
{"formula": "CaMnFeC2", "space_group": "I-4m2", "property": "magnetic moments under pressure", "method": {"name": "r²SCAN, from cells of slightly less and more volume with the shape and atoms relaxed, at 0 K", "program": "dft", "known_error": "In our tests of r²SCAN on three strongly magnetic metals, the net moment's fall with pressure was within 12% of the measured one in two of them, but three times too small in YFe₂, and in 29 crystals whose d ln m/d ln V was 1 or more, another meta-GGA found no magnetic order in half, and typically differed by a factor of two in the rest."}, "notes": ["The remaining notes are on the crystal's structure and ground state.", "r²SCAN puts the magnetic metals Cr, Fe and Co too low in energy beside many of their compounds, so one that has been made can seem unstable, most of all where that element is among its competing phases.", "r²SCAN can give a metal moments that are too large, or that the real one lacks, and can choose the wrong order."], "caution": "The crystal's structure or ground state is in some doubt; see the notes after the results.", "values": {"log_moment_slope_with_log_volume": -0.11, "hydrostatic_bulk_modulus_GPa": 118}, "structure": {"cell": {"a": 3.422, "c": 10.264}, "sites": [["Ca", "2a", 0, 0, 0], ["Mn", "2c", 0, 0.5, 0.25], ["Fe", "2d", 0, 0.5, 0.75], ["C", "4e", 0, 0, 0.3402]], "relaxed_in": "r²SCAN", "starting_structure": "a calculated one from the Alexandria database"}, "ground_state": {"method": "r²SCAN", "program": "dft", "energy_above_hull_meV_per_atom": 148, "magnetic_order": "ferromagnetic", "kind_of_order_is_decided_in_this_method": false}, "notes_on_the_results": {"notes": ["With 2% less and more volume (steps of 0.02 in ln V), and the shape and atoms relaxed, in the same magnetic order, the pressure changes by +2.47 and −2.26 GPa, which is a bulk modulus of 118 GPa. Each 1% of volume changes a by 0.30% and c by 0.41%.", "The integral of the spin density's size, which is 0.67 μB per atom, changes by +0.11% when squeezed and by −0.35% when stretched, so d ln m/d ln V is −0.11. The net moment changes by +0.008 and −0.015 μB per formula unit.", "The remaining notes are on the crystal's structure and ground state.", "The magnetic order is undecided, since the lowest states are too close to rank with confidence."]}, "run_times": {"this_property": ["r²SCAN relaxation in a fixed cell, 7 runs (5 atoms, 1,600 k-points, spin-polarised): from 9 s (3 steps) to 22 s (4 steps) on 16 vCPUs, summing to 1.7 min."]}}